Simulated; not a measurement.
{"formula": "BaLaSi4N7", "space_group": "P6_3mc", "property": "band gap under pressure", "method": {"name": "r²SCAN, from cells of slightly less and more volume with the shape and atoms relaxed, at 0 K", "program": "dft", "known_error": "In our tests of r²SCAN on nine mostly stiff crystals without moments, the gap's dE/d ln V was on average 1.0 eV from the measured one and its dE/dP 7 meV per GPa, though a soft crystal's error per GPa can be many times that."}, "notes": ["The remaining notes are on the crystal's structure and ground state.", "The gap in r²SCAN is typically 20 to 30% too narrow, by our tests."], "structure": {"cell": {"a": 6.185, "c": 10.087}, "sites": [["Ba", "2b", "1/3", "2/3", 0], ["La", "2b", "1/3", "2/3", 0.3717], ["Si", "2a", 0, 0, 0.4534], ["Si", "6c", 0.1749, 0.8251, 0.681], ["N", "2a", 0, 0, 0.2638], ["N", "6c", 0.148, 0.852, 0.5144], ["N", "6c", 0.4835, 0.5165, 0.7283]], "relaxed_in": "r²SCAN", "starting_structure": "a guess, made by putting other elements into another crystal's structure, and relaxing or resizing it with learned potentials"}, "values": {"gap_slope_with_pressure_meV_per_GPa": 40.9, "gap_slope_with_log_volume_eV": -6.77, "least_direct_gap_slope_with_log_volume_eV": -6.52, "hydrostatic_bulk_modulus_GPa": 165}, "ground_state": {"method": "r²SCAN", "program": "dft", "energy_above_hull_meV_per_atom": 88, "band_gap_eV": 2.96, "magnetic_order": "none"}, "notes_on_the_results": {"notes": ["With 2% less and more volume (steps of 0.02 in ln V), and the shape and atoms relaxed, the pressure changes by +3.46 and −3.16 GPa, which is a bulk modulus of 165 GPa. Each 1% of volume changes a by 0.35% and c by 0.31%.", "The r²SCAN gap changes by +136 meV when squeezed and by −135 meV when stretched, so dE/d ln V is −6.77 eV and dE/dP is 40.9 meV per GPa.", "The least direct gap changes by +131 meV when squeezed and by −130 meV when stretched, so its dE/d ln V is −6.52 eV and its dE/dP is 39.4 meV per GPa."]}, "run_times": {"this_property": ["r²SCAN relaxation in a fixed cell, 5 runs (26 atoms, 144 k-points): from 12 s (1 step) to 24 s (6 steps) on 16 vCPUs, summing to 95 s.", "r²SCAN single point with band energies, 3 runs (26 atoms, 48 k-points, bands at 34 k-points): 11 to 14 s each on 16 vCPUs, summing to 37 s.", "Together these used 35 vCPU-minutes."]}}